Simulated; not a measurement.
{"what": "Modifying a surface, as before an etch: O replaced by 2 Cl, on bare monoclinic WO₃(001)", "coverage": "4 exchanges in the cell, which is 3.7 per nm², or 2 for each (1×1) cell of the unreconstructed face", "series": "The coverage changes, through 1, 2, 3, 4 and 6 in the cell.", "method": "Plane-wave PAW DFT in our DFT code, with a smooth cutoff centred on 570 eV, a Γ-centred 2×2 mesh, a dipole correction, and Gaussian smearing of 0.02 eV, extrapolated to zero. Slabs and gases were relaxed in r²SCAN+rVV10. RPBE, rev-vdW-DF2 and HSE06 are single points on the r²SCAN+rVV10 structures and lattice, and of those only rev-vdW-DF2 has dispersion. The cell keeps the untreated lattice, so a modified layer can be strained. Energies have no zero-point, thermal or spin–orbit terms, and none is a barrier. Each slab's energy had a search for lower electronic states, spin-polarised ones included (a lighter one in HSE06). Each gas is the lowest of a few shapes, in each functional's own lowest spin, which needn't be the measured ground state.", "starting_surface": "W₃₂O₉₆, over 108.5 Å². The slab was cut from the bulk crystal, with 4 layers of octahedra, of which the lowest 2 are held. Half of the outer W keep their upright O. Its back is bare and relaxed. The crystal's relaxed lattice is up to 2.5% from the measured one (Acta Cryst. B 25, 1420), and the slab's W planes lie 3 to 4% further apart than in that relaxed crystal.", "search": "Basin hopping with short anneals, on the learned potentials PET-MAD-XS and PET-MAD-S (1.6), which have no spin, tried 9,943 structures, with the added atoms on the surface, in its bonds and beneath it. The lowest structures with other added elements were also tried here, first on a learned potential. The surface's own atoms could move, but none was added or lost beyond the exchange, which fixes only the net composition. A structure didn't count if a molecule had come off, if two like added atoms had bonded, if one lay among the held atoms, or if it stood over 6 Å above the starting top. DFT calculated 16 of them and relaxed 11, with PET-MAD-S choosing the optimiser's steps. The lowest in this cell needn't be the real surface's form, nor one that it can reach.", "known_errors": "This surface's values haven't been checked against measurements. On elemental metals, r²SCAN+rVV10 overbound 14 measured adatoms by a mean 12% of their bonds (0.41 eV), and RPBE erred by 5%. Against nine measured enthalpies of reactions among main-group gases, the bare electronic energies were off by a mean 2% (0.16 eV) in r²SCAN+rVV10, 8% in RPBE, 5% in rev-vdW-DF2 and 2% in HSE06. Against four of tungsten's fluorides, which also lack spin–orbit coupling, r²SCAN+rVV10 overbound by a mean 7% (0.9 eV). Removal energies haven't been checked against measurements, and aren't etch rates. They can jump by several eV between coverages, with how well the hole heals. Of about 1,600 whose remaining atoms another calculation also reached, a fifth were over 10% lower with the rest in its lowest known form. RPBE's removal energies can be far below the others'. In one test each on Si, TiN and HfO₂, relaxing the slabs in RPBE at its own volume raised them by 1, 5 and 19% (up to 0.65 eV), which closed under a fifth of that difference. A second search, twice as hard and from another seed, ended over 0.05 eV a cell above or below the first in 3 of 78 plain overlayers, and in 33 of 76 rebuilt layers. Those 33 differed by a median 3% of the mean reaction energy (0.04 eV), and four by over 10%. On the same structures and one k-point, VASP differed from our DFT code by a mean 0.7% in both 173 reaction energies (0.01 eV) and 100 removal energies (0.03 eV).", "lowest_structure_in_r²SCAN+rVV10": "The added atoms lie on the surface, and break none of its back bonds.", "reaction_energies_eV (negative is downhill)": [{"reaction": "O(surface) + 2 HCl(g) → 2 Cl(surface) + H₂O(g)", "mean_from_the_starting_surface": {"r²SCAN+rVV10": -0.74, "RPBE": 0.32, "rev-vdW-DF2": -0.6, "HSE06": -0.21}, "methods_on_its_sign": "they disagree, though the two with dispersion agree", "mean_from_3_to_4_in_the_cell": {"r²SCAN+rVV10": -1.04, "RPBE": 0.1, "rev-vdW-DF2": -0.9, "HSE06": -0.5}}, {"reaction": "O(surface) + Cl₂(g) → 2 Cl(surface) + 1/2 O₂(g)", "mean_from_the_starting_surface": {"r²SCAN+rVV10": -0.18, "RPBE": 0.87, "rev-vdW-DF2": 0.1, "HSE06": 0.45}, "methods_on_its_sign": "they disagree"}], "taking_off_an_atom": {"about": "The energy to take one atom of the surface into the gas, alone or with ligands from within 5 Å. PET-MAD-S ranked up to 12 unlike atoms that have enough within that reach, mostly with only their own and the nearest others, and DFT relaxed what the easiest of those left behind. That had no further search, so each value is an upper bound on its reaction's energy in this cell. A lone atom was taken from a modified site. Bonds and moves are net changes, since a like atom can drop into the hole. Only these products were tried.", "from_this_surface": [{"leaves_as": "WO₂Cl₂(g)", "its_unpaired_electrons_in_r²SCAN+rVV10": 0, "energy_eV": {"r²SCAN+rVV10": 3.94, "RPBE": 0.55, "rev-vdW-DF2": 3.37, "HSE06": 2.42}, "methods_on_the_sign": "they agree", "bonds_cut": {"W–O": 5, "W–Cl": 1}, "its_ligands": "It had 3 of its 4 ligands, and took 1 from other atoms.", "atoms_tried": 4, "largest_move_of_the_rest_Å": 1.48}]}, "the_modified_layer": {"about": "All in r²SCAN+rVV10, as means over each group. For the surface's own atoms, two numbers are the values before and after the modification. Bonds are judged by distance. A back bond joins two of the starting surface's atoms, other than H and terminal groups, and counts as broken once it's 25% longer or another atom has gone into it. ICOHP (more negative for a stronger covalent bond, and not a bond energy) and the bond order ICOBI come from our DFT code's own, still provisional projection, and compare only between bonds of the same elements. Bader's charges are left out where their basins are in doubt. Löwdin's depend on the projection, and show only trends.", "added_atoms": [{"atoms": "8 Cl, bonded to 1 W", "height_over_those_Å": 2.29, "Bader_charge_e": -0.46, "Löwdin_charge_e": -0.22, "Cl–W": {"length_Å": 2.306, "range_Å": [2.23, 2.38], "ICOHP_eV": -5.11, "ICOBI": 0.87}}], "lowest_and_highest_added_atom_over_the_starting_top_Å": [-0.03, 0.18], "mean_distance_to_the_nearest_like_added_atom_Å": {"Cl": 3.4}, "the_surface's_atoms": [{"atoms": "8 W, bonded to 1 Cl of the added atoms", "rise_Å": -0.17, "Bader_charge_e": [3.12, 3.07], "change_of_Löwdin_charge_e": -0.12, "back_bonds_an_atom": {"before": 5.0, "kept": 5.0}, "kept_back_bonds": {"to": "O", "length_Å": [1.929, 1.91], "ICOHP_eV": [-6.62, -6.83], "ICOBI": [0.837, 0.869]}}], "broken_back_bonds_in_the_cell": 0}, "levels_eV": {"about": "The edges are the highest filled and lowest empty levels on the mesh, from the vacuum over the top face. The whole slab's are often states of its untreated back, so the upper half's take only levels with a third or more of their weight above about the starting slab's middle, and can jump by 1 eV or more as a level crosses that share. They are a thin slab's, which may be surface states, and aren't the bulk's ionisation energy or electron affinity.", "edges": {"r²SCAN+rVV10": {"before": {"whole_slab": [-8.25, -6.91], "upper_half": [-8.25, -6.83]}, "after": {"whole_slab": [-8.1, -7.33], "upper_half": [-8.1, -6.53]}}, "HSE06": {"before": {"whole_slab": [-9.0, -6.79], "upper_half": [-9.0, -6.71]}, "after": {"whole_slab": [-8.67, -7.24], "upper_half": [-8.67, -6.41]}}}, "rise_of_the_vacuum_level_over_the_held_atoms'_potential": {"r²SCAN+rVV10": 0.4, "RPBE": 0.41, "rev-vdW-DF2": 0.29, "HSE06": 0.43}}, "other_structures": {"others_that_r²SCAN+rVV10_relaxed_to_within_0.01_to_0.2_eV_a_cell": 7, "some_with_other_sites_or_bonds (which needn't be the next lowest)": [{"r²SCAN+rVV10_energy_above_this_one_eV_a_cell": 0.84, "added_atoms": "7 Cl bonded to 1 W; 1 Cl bonded to 2 W, with at least one of those over 0.6 Å above it. Broken bonds of the surface's own: 1."}]}, "structure": {"about": "Relaxed in r²SCAN+rVV10, in Cartesian Å, and without its 100 deepest atoms.", "cell": [[10.416, 0.0, 0.0], [-0.042, 10.416, 0.0], [0.0, 0.0, 35.0]], "added": ["Cl 1.51 3.47 18.03", "Cl 6.70 8.67 18.03", "Cl 1.71 8.48 18.02", "Cl 6.94 3.27 18.02", "Cl 4.30 6.29 17.82", "Cl 9.53 1.08 17.82", "Cl 9.67 6.12 17.81", "Cl 4.48 0.91 17.81"], "others": ["W 6.85 3.72 15.83", "W 1.62 8.93 15.83", "W 1.89 3.56 15.83", "W 7.08 8.76 15.83", "O 7.93 5.13 15.82", "O 2.70 10.34 15.82", "O 5.30 4.58 15.79", "O 0.07 9.79 15.79", "O 8.51 7.74 15.77", "O 3.32 2.53 15.77", "O 2.70 5.14 15.77", "O 7.89 10.35 15.77", "O 0.71 2.01 15.45", "O 5.90 7.22 15.45", "W 4.30 6.34 15.44", "W 9.53 1.13 15.44", "W 9.68 6.09 15.43", "W 4.50 0.88 15.43", "O 0.18 4.53 15.43", "O 5.36 9.74 15.43", "O 8.45 2.57 15.42", "O 3.22 7.78 15.42", "O 0.69 7.22 15.39", "O 5.92 2.01 15.39"]}, "run_times": ["r²SCAN+rVV10 relaxation of the starting surface in our DFT code, with other functionals' single points (128 atoms): 674 s on 16 vCPUs (AMD EPYC).", "r²SCAN+rVV10 relaxations of a gas in our DFT code, with other functionals' single points, 5 runs (2 to 5 atoms): 93 to 800 s each on 8 vCPUs (AMD EPYC, Intel Xeon).", "relaxations with the treatment undone, on the learned potential PET-MAD-S (1.6): 135 s on 16 vCPUs (AMD EPYC 9755).", "HSE06 single points in our DFT code, from r²SCAN+rVV10's states, 2 runs (128 to 132 atoms): 51 to 95 s each on one H100.", "basin hopping on the learned potentials PET-MAD-XS and PET-MAD-S (1.6), 2 runs (132 atoms): 2,327 to 2,850 s each on 16 vCPUs (AMD EPYC).", "r²SCAN+rVV10 relaxations of a coverage's candidates in our DFT code, with other functionals' single points (132 atoms): 7,149 s on 16 vCPUs (AMD EPYC 9755).", "relaxations with a learned potential, and not DFT, 2 runs (132 atoms): 2 s each on one shared H100.", "r²SCAN+rVV10 relaxations of the surfaces that products leave behind, in our DFT code, with other functionals' single points (127 atoms): 5,197 s on 16 vCPUs (Intel Xeon)."]}